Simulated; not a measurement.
{"formula": "MgIr3Ga2", "space_group": "P4/mmm", "property": "surface energy and work function", "of": {"face": "(1 0 0)", "termination": "half a plane of MgGa2, with 3 Ir at 1.52 Å beneath it as cut"}, "method": {"name": "r²SCAN on a slab", "program": "dft", "known_error": "In our r²SCAN tests, work functions were 0.2 eV too low on average and up to 0.7 (37 faces of 16 crystals), and five elements' mean surface energies within 21% of measurement; compounds' are untested."}, "notes": ["The surface stress is rough: in our test on one face of a metal, it went from 0.8 to 1.9 N/m with the mesh and the thickness.", "The cut leaves half of one plane on each side, and a face that ends in a whole plane can have very different values.", "The cut breaks 28.8 Ir–Ga (2.56 to 2.65 Å), 18.0 Ga–Ga (3.04 to 3.10 Å), 14.4 Mg–Ir (2.69 Å), 10.8 Ir–Ir (3.04 Å) and 7.2 Mg–Mg (3.04 Å) bonds per nm², for the two new faces together.", "The slab is bare and stoichiometric. A learned potential (PET-OMat) chose its cut and starting positions, from which r²SCAN relaxed it. A reconstruction may have been missed, and no other thickness was tried.", "The values leave out spin–orbit coupling."], "values": {"surface_energy_J_per_m2": 2.22, "work_function_eV": 4.09, "tensile_surface_stress_averaged_over_directions_N_per_m": 2.6, "outer_atoms_move_out_from_slab_middle_A": {"Mg": -0.11, "Ga": -0.29}}, "structure": {"cell": {"a": 3.039, "c": 9.136}, "sites": [["Mg", "1a", 0, 0, 0], ["Ir", "1d", 0.5, 0.5, 0.5], ["Ir", "2h", 0.5, 0.5, 0.1779], ["Ga", "2g", 0, 0, 0.3306]], "relaxed_in": "r²SCAN", "starting_structure": "a calculated one from the Alexandria database", "slab": {"atoms": 60, "thickness_A": 15.2, "surface_cell": {"a": 6.08, "b": 9.63, "gamma": 71.6}}}, "ground_state": {"method": "r²SCAN", "program": "dft", "energy_above_hull_meV_per_atom": 16, "magnetic_order": "none"}, "run_times": {"this_property": ["The learned potential PET-OMat, first guess at the structure, which DFT may not use (6 atoms): 8 s on 4 vCPUs (AMD EPYC).", "The learned potential PET-OMat, screening and relaxations of candidate slabs, 3 runs (at most 112 atoms): from 17 s (1 face) to 2.4 min (14 faces) on 16 vCPUs (Intel Xeon), summing to 3.3 min.", "r²SCAN relaxation in a fixed cell, 4 runs (cell with vacuum): from 14 s (12 atoms, 144 k-points, 4 steps) to 80 s (60 atoms, 36 k-points, 5 steps) on 16 vCPUs, summing to 2.5 min.", "r²SCAN single point, 5 runs: from 15 s (12 atoms, 1,782 k-points) to 2.0 min (60 atoms, 81 k-points, cell with vacuum) on 16 vCPUs, summing to 3.6 min.", "r²SCAN single point, 3 runs: from 16 s (6 atoms, 2,592 k-points) to 40 s (6 atoms, 2,790 k-points) on 4 vCPUs (AMD EPYC), summing to 92 s.", "Together these used 2.6 vCPU-hours.", "These runs were for 4 cuts of its faces together."]}}